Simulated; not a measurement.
{"film": "amorphous In–Zn oxide (In:Zn = 5:1)", "defect": "an oxygen vacancy", "method": "Plane-wave PAW DFT in VASP 6.6.1, with the potentials In_d, Ga_d_GW, Zn, O and H, at 450 eV, in a periodic amorphous cell of about 72 metal atoms, made self-consistent at the one k-point (¼, ¼, ¼). Each run begins with a rough one in PBEsol, which in a charged cell gives a BRMIX warning, as it starts from neutral atoms. Every run is a single point at a structure that r²SCAN relaxed in our DFT code, in a cell that a learned potential had quenched. A defect's structure is a minimum from a search about one site. It needn't be the lowest there, nor its charge the stable one. The cell has one defect for about 100 O, and a uniform background cancels any charge. Its O are matched to the perfect film's by the least movement, which also names any vacant site, and a distance from the defect is from the nearest of that site and its H. r²SCAN and LAK are meta-GGAs, and HSE06 is a screened hybrid. A hyperfine coupling, as ESR or ENDOR sees it, is between the cell's one unpaired electron and a nucleus, with the atoms at rest, scalar relativity and no spin–orbit coupling. It has an isotropic (Fermi contact) part and a dipolar one, and its principal values include both. The core's polarisation is included for O, and left out for the metals. The nuclear g-factors are 5.586 for ¹H, −0.758 for ¹⁷O, 1.231 for ¹¹⁵In, 1.344 for ⁶⁹Ga and 0.350 for ⁶⁷Zn, from PySCF's table. An atom's spin is that within its own sphere, so the atoms' spins add up to less than one, and H's small sphere holds only about 37% of a neutral H atom's. The spread is the share of the atoms over which the spin lies, by the participation ratio of their spins' sizes. The pattern's standard deviation is that in field of all the ESR lines together, resolved splittings included, from the couplings of all the cell's In, Ga and H, taken as those isotopes, over all directions, at a g of 2 and in a much greater field. It isn't one line's width, and where one nucleus gives most of it, ESR may see separate lines. In, Ga and Zn count as bonded to O within 2.65, 2.35 and 2.5 Å, and to H within 2.45, 2.2 and 2.25, and H to O within 1.3.", "film's_making": "The film is modelled by 7 cubic, periodic and stoichiometric cells of 174 atoms, with no surface and no hydrogen of their own. A learned potential cooled each from a melt, at 30 K/ps from 1,900 to 700 K, at no pressure. Most compositions were cooled more slowly, but those like this one then tend to crystallise. 1 more of this film's cells was dropped for beginning to crystallise. r²SCAN relaxed the cells to zero pressure, though a cube keeps a shear stress of about 1 GPa, and aged them: it put a vacancy (neutral, and +2) or a proton at each O, or a hydride beside each metal atom, relaxed, undid that and relaxed again, and kept any form that was over 0.04 eV lower with no O–O or metal–metal bond. A wider search can still find lower ones. A sputtered or ALD film isn't made so, and its structure may differ.", "known_errors": "Such a form is almost never the stable one, and many sites have none. Of about 2,100, 99% lay over the mean of the two neighbouring charges in HSE06, and a neutral H atom by 1.7 to 3.2 eV. In eight small radicals in r²SCAN, each element's largest principal values were on average within 3% of those of PySCF with all electrons. In another, whose spin lies in a p orbital of O, r²SCAN's isotropic part there was 50% too large, and HSE06's 4%. At a Zn with spin in its d shell, the core's term that is left out can exceed the isotropic coupling. In six defects' cells in r²SCAN, four k-points moved the largest isotropic coupling by at most 3%, though in three the gap closed, so a larger cell, which wasn't tried, might not hold the electron so. LAK's and HSE06's values are at r²SCAN's structure, and would differ at their own. No second code has repeated a film.", "lab_check": "Against the largest principal values at ten nuclei, of interstitial Zn in ZnSe, H in CaF₂, muonium in MgO and the radicals ZnH, GaO and InO, HSE06's median miss was 5%, with eight within 30%, which passes our bars of 15% and three quarters. r²SCAN's was 5%, and LAK's 6%. But the only Ga and In among them, in GaO and InO, were 46 and 68% too small in HSE06, 30 and 44% in r²SCAN, and 10 and 12% in LAK. We found no measured coupling of a vacancy, or in a film.", "series": "Hyperfine couplings: oxygen vacancies in amorphous In–Zn oxide (In:Zn = 5:1)", "cell": {"name": "cell 7, site 123", "atoms_with_no_defect": "In60 Zn12 O102", "side_Å": 13.26, "film's_density_g/cm³": 6.63}, "charge": "+1", "metals_about_the_vacant_site_in_the_perfect_film": "In3", "atoms_within_4_Å_of_the_defect_or_described_below,_by_their_numbers_in_this_cell,_xyz_in_Å": "the vacant site: 0.00 0.00 0.00; In 33: -1.75 1.02 1.14; O 124: 0.02 2.12 1.12; In 10: 0.48 -1.95 1.33; O 79: -0.49 -0.38 2.45; O 139: -0.37 -1.26 -2.34; In 24: 0.72 0.46 -2.69; O 145: -0.69 -2.80 -0.26; O 169: -2.86 -0.52 0.28; In 47: 2.93 0.37 0.45; O 115: 2.63 0.29 -1.86; In 13: -2.24 -1.89 -1.37; O 110: 0.11 2.35 -2.24; O 114: 2.02 -2.58 0.07; O 108: -2.59 2.04 -0.55; In 27: 0.87 1.30 3.11; In 6: 1.11 3.44 -0.72; In 56: 0.91 -3.26 -1.67; O 100: 2.87 2.46 -0.16; In 41: 2.80 -3.97 1.60; O 78: 2.86 1.62 2.39", "about_this_form": ["In r²SCAN this form's highest filled level lies over the conduction edge or within 0.6 eV of it, so in a larger cell the band may take its electrons.", "The perfect film here is a lower form of the cell, to which the search for this defect led."], "electrons": "one more than O²⁻, OH⁻, H⁻ and H₂ need", "spin's_spread": {"r²SCAN": 0.058, "LAK": 0.048, "HSE06": 0.042}, "atom_with_the_most_spin_in_its_sphere": {"r²SCAN": "In 47", "LAK": "In 47", "HSE06": "In 47"}, "nuclei,_which_are_any_H_and_the_atoms_with_the_most_spin_or_contact_density": [{"nucleus": "¹¹⁵In of atom 47", "neighbours": "O at 2.14, 2.17, 2.30 and 2.33 Å; nearest metal Zn at 2.86 Å", "from_the_defect_Å": 2.98, "in_the_perfect_film": "O at 2.07, 2.11, 2.12, 2.18 and 2.31 Å; nearest metal Zn at 3.03 Å", "moved_from_there_Å": 1.5, "spin_in_s,_p_and_d": {"r²SCAN": "0.128 0.056 0.003", "LAK": "0.145 0.067 0.000", "HSE06": "0.157 0.057 0.005"}, "isotropic_coupling_MHz": {"r²SCAN": 4020, "LAK": 4254, "HSE06": 4497}, "principal_values_MHz": {"r²SCAN": [3960, 3962, 4137], "LAK": [4183, 4187, 4394], "HSE06": [4432, 4433, 4627]}}, {"nucleus": "¹⁷O of atom 114", "neighbours_(and_how_many_O_each_metal_has)": "In at 2.09 Å (5 O), In at 2.17 Å (6 O), In at 2.22 Å (5 O)", "from_the_defect_Å": 3.27, "in_the_perfect_film": "In at 2.11 Å (5 O), In at 2.13 Å (6 O), In at 2.31 Å (5 O), In at 2.36 Å (6 O)", "moved_from_there_Å": 0.29, "spin_in_s,_p_and_d": {"r²SCAN": "0.006 0.047 0.000", "LAK": "0.006 0.054 0.000", "HSE06": "0.006 0.046 0.000"}, "isotropic_coupling_MHz": {"r²SCAN": -50.2, "LAK": -54.6, "HSE06": -52.9}, "principal_values_MHz": {"r²SCAN": [-40.4, -41.4, -68.9], "LAK": [-44.4, -45.0, -74.3], "HSE06": [-42.4, -43.7, -72.4]}}, {"nucleus": "¹⁷O of atom 78", "neighbours_(and_how_many_O_each_metal_has)": "Zn at 1.96 Å (4 O), In at 2.14 Å (5 O), In at 2.20 Å (5 O), In at 2.30 Å (4 O)", "from_the_defect_Å": 4.06, "in_the_perfect_film": "Zn at 1.93 Å (4 O), In at 2.06 Å (4 O), In at 2.15 Å (5 O)", "moved_from_there_Å": 0.34, "spin_in_s,_p_and_d": {"r²SCAN": "0.007 0.036 0.000", "LAK": "0.007 0.040 0.000", "HSE06": "0.008 0.036 0.000"}, "isotropic_coupling_MHz": {"r²SCAN": -60.7, "LAK": -62.4, "HSE06": -68.6}, "principal_values_MHz": {"r²SCAN": [-53.4, -53.7, -75.1], "LAK": [-55.0, -55.1, -77.1], "HSE06": [-60.7, -61.2, -83.8]}}, {"nucleus": "¹¹⁵In of atom 10", "neighbours": "O at 2.09, 2.11, 2.15, 2.15 and 2.31 Å; nearest metal In at 3.09 Å", "from_the_defect_Å": 2.41, "in_the_perfect_film": "O at 2.12, 2.13, 2.15, 2.17, 2.21 and 2.57 Å; nearest metal In at 3.28 Å", "moved_from_there_Å": 0.3, "spin_in_s,_p_and_d": {"r²SCAN": "0.008 0.005 0.004", "LAK": "0.006 0.004 0.004", "HSE06": "0.009 0.006 0.004"}, "isotropic_coupling_MHz": {"r²SCAN": 243, "LAK": 180, "HSE06": 253}, "principal_values_MHz": {"r²SCAN": [233, 234, 262], "LAK": [169, 170, 201], "HSE06": [241, 243, 274]}}, {"nucleus": "¹¹⁵In of atom 27", "neighbours": "O at 2.05, 2.14, 2.20, 2.26 and 2.32 Å; nearest metal In at 3.29 Å", "from_the_defect_Å": 3.48, "in_the_perfect_film": "O at 2.05, 2.06, 2.14 and 2.18 Å; nearest metal In at 3.25 Å", "moved_from_there_Å": 0.44, "spin_in_s,_p_and_d": {"r²SCAN": "0.005 0.000 0.000", "LAK": "0.005 -0.001 0.000", "HSE06": "0.006 0.000 0.000"}, "isotropic_coupling_MHz": {"r²SCAN": 169, "LAK": 128, "HSE06": 173}, "principal_values_MHz": {"r²SCAN": [168, 168, 171], "LAK": [126, 127, 130], "HSE06": [171, 172, 176]}}, {"nucleus": "¹¹⁵In of atom 41", "neighbours": "O at 2.01, 2.10, 2.18, 2.22 and 2.22 Å; nearest metal Zn at 2.99 Å", "from_the_defect_Å": 5.12, "in_the_perfect_film": "O at 2.00, 2.08, 2.13, 2.17 and 2.31 Å; nearest metal Zn at 2.88 Å", "moved_from_there_Å": 0.18, "spin_in_s,_p_and_d": {"r²SCAN": "0.003 0.001 0.000", "LAK": "0.003 0.001 0.000", "HSE06": "0.004 0.001 0.000"}, "isotropic_coupling_MHz": {"r²SCAN": 103, "LAK": 83, "HSE06": 97}, "principal_values_MHz": {"r²SCAN": [101, 102, 106], "LAK": [81, 82, 85], "HSE06": [96, 96, 100]}}], "ESR_pattern's_standard_deviation_mT": {"whole": {"r²SCAN": 414.5, "LAK": 437.7, "HSE06": 463.2}, "without_the_nucleus_that_adds_most": {"r²SCAN": 40.6, "LAK": 30.4, "HSE06": 39.6}}, "run_times": ["r²SCAN single point with spin, and hyperfine couplings, in VASP (173 atoms): 2,505 s on 16 vCPUs (AMD EPYC).", "LAK single point with spin, and hyperfine couplings, in VASP (173 atoms): 1,886 s on 16 vCPUs (AMD EPYC).", "HSE06 single point with spin, and hyperfine couplings, in VASP (173 atoms): 3,727 s on 32 vCPUs (AMD EPYC)."]}